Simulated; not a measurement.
{"material": "amorphous SiO₂/largely crystalline HfO₂ with an oxide layer of La, at 10.9×10¹⁴ cations/cm²", "family": "thinner and thicker dipole layers between amorphous silica and largely crystalline hafnia", "design": {"dopant": "La", "codopant": null, "share": 50, "cations": 12}, "added_cations_1e14_per_cm2": {"La": 10.88}, "method": "Learned potentials made this structure. NEP89 quenched the two films, and PET-MAD relaxed them, and then, with every mass set to 25 u, melted the middle of the stack at 5000 K, held it at 3200 K for 4.5 ps, cooled it to 1400 K in 9 ps and then to 100 K, and relaxed it. r²SCAN at 500 eV (PAW, Γ point, dipole correction) then relaxed it for up to 12 steps, towards 0.12 eV/Å. Atoms tagged 0 stayed where the potentials put them, and those tagged 2 moved as one body. The undoped stacks' and crystalline oxides' values were calculated beforehand in the DFT code, with the same PAW files. A threshold shift is the vacuum step of a blank, which is the same stack with a layer of HfO₂, less this stack's. The blank's layer has as many cations as this one. What HSE06 adds to the blank is taken from a blank with eight. No cell was tested for whether bonds still join the silica to the hafnia.", "check_against_measurements": "At this dose the method failed its check. With La, Al and Y, mean shifts from the blank were 0.37 V off, where predicting no shift gives 0.29, though the three came out in the measured order. From the stack with no layer, which wasn't the check's zero, they were 0.20 V off. The measured values were interpolated or scaled from other doses, and the other elements and quantities are unchecked at this one. Measured with La alone, in other stacks: −55 mV for each 10¹⁴/cm² (Suarez-Segovia et al., IEEE Electron Device Letters), and −0.35 V from a cap of unknown dose (Sato et al., VLSI Symposium 2008).", "limits": "There is no silicon channel, gate metal or fixed charge, and the layer was put at the interface by hand. The potentials have no explicit long-range electrostatics. PET-MAD's energies favour large dipoles more than r²SCAN's do, so it probably exaggerates differences between layers. The slab's free faces can set its gap. The melt's height is fixed by an assumed volume for each oxide, which the added thickness mostly repeats.", "note": "This is one small glass. Its step scatters from glass to glass by 0.6 to 1.2 V, depending on the layer, so only the mean of many is a prediction. A state's shares are as the DFT code divides it among the atoms, and another division would give other shares.", "zero_of_the_shifts": "The blank only adds HfO₂ to HfO₂, which should shift nothing, yet its vacuum step lies 0.41 ± 0.05 V from that of the stack with no layer, for an unknown cause. So the zero of these shifts is unsure by about that much, and those from the blank were mostly more negative than the measured ones.", "threshold_shift_of_all_cells_V": {"mean": -0.911, "standard_error": 0.063, "cells": 128, "mean_from_the_stack_with_no_layer": -0.501}, "r2SCAN": {"vacuum_step_hafnia_less_silica_eV": 0.243, "slab_gap_eV": 2.953, "highest_filled_state_shares": {"O": 0.95, "Si": 0.0, "Hf": 0.05, "La": 0.0}, "lowest_empty_state_shares": {"O": 0.54, "Si": 0.45, "Hf": 0.0, "La": 0.01}, "threshold_shift_V": -1.479, "largest_force_left_eV_per_angstrom": 0.303, "dopants": {"La": {"effective_coordination_number": 5.03, "oxygen_bond_angstrom": 2.407, "share_of_its_oxygens_on_Si": 0.36, "share_of_its_oxygens_on_Hf": 0.51}}, "Si_O_Si_bridges": 41, "oxygens_on_one_Si": 13, "O_O_bonds": 0}, "structure_from_the_learned_potentials": {"cell_angstrom": [10.5, 10.5, 31.0], "elements": "O Si O O Si Si O O O O O Si O Si O Si O O Si O O O O Si Si O Si O Si O Si O O O Si Si O O Si O O O Si O Si O Si Si Si O O O Si Si O O O Si O O O O O O O Si O O O O O O O O O Hf Hf O O O O O O O O Hf O O O O O O O Hf O O O O O O Hf Hf O O O O Hf O Hf Hf O O O Hf Hf O O O O Hf O O O Hf O Hf O O O Hf Hf Hf O Hf O Hf O Hf Hf Hf Hf O O Hf La La O O La O O La La La O O O O O O La O O La O O La La La O O O La O", "tags": "100000110010011000101101101111001010101110010001001100001110001000001010212211122222122112221212211112211111122111121221112122222222221111221111111111111111111111111111111111", "positions_angstrom": [[8.42, 9.366, 9.62], [5.124, 1.172, 6.217], [5.323, 3.706, 8.555], [8.865, 1.651, 5.92], [7.66, 2.62, 6.439], [10.136, 1.412, 6.89], [8.075, 2.336, 12.257], [1.74, 9.761, 10.522], [8.237, 4.099, 6.186], [4.528, 6.225, 8.561], [8.008, 7.13, 11.152], [8.641, 9.618, 8.047], [7.549, 8.554, 5.195], [4.266, 3.169, 13.393], [4.043, 0.459, 10.287], [0.167, 6.698, 8.581], [8.772, 8.165, 7.345], [3.753, 8.69, 9.022], [2.959, 10.072, 9.513], [9.89, 0.076, 7.768], [0.09, 2.844, 12.646], [5.682, 2.48, 12.822], [0.75, 8.021, 7.785], [9.562, 6.772, 11.534], [1.518, 8.875, 16.153], [2.434, 0.303, 8.081], [7.414, 8.544, 10.579], [6.946, 9.377, 11.839], [2.449, 3.79, 11.068], [3.435, 4.56, 10.059], [5.025, 7.752, 8.605], [9.002, 6.321, 5.376], [6.61, 4.498, 11.372], [10.246, 2.674, 7.918], [9.546, 1.704, 12.137], [6.013, 2.256, 8.752], [2.18, 7.647, 15.288], [3.163, 4.462, 7.158], [0.162, 2.396, 9.442], [1.576, 4.826, 11.92], [6.32, 2.011, 10.326], [3.552, 1.296, 5.837], [1.809, 5.321, 6.855], [3.874, 2.13, 14.542], [9.44, 5.14, 6.405], [1.423, 5.681, 8.408], [2.34, 0.419, 6.471], [0.264, 4.473, 12.892], [8.935, 7.883, 5.736], [7.305, 10.165, 7.322], [3.189, 9.792, 20.111], [0.374, 4.866, 14.4], [4.047, 4.688, 8.55], [1.264, 8.144, 6.236], [5.156, 1.198, 7.855], [0.493, 4.634, 6.135], [6.128, 7.918, 9.78], [6.718, 2.946, 11.633], [9.702, 1.683, 10.424], [9.471, 5.82, 7.882], [0.996, 1.225, 6.065], [10.416, 8.448, 5.332], [9.571, 5.235, 12.05], [2.024, 6.709, 5.989], [6.22, 2.295, 5.727], [6.49, 9.203, 6.274], [7.465, 2.416, 8.043], [5.609, 8.139, 7.13], [10.376, 6.969, 10.127], [2.268, 9.375, 5.948], [1.513, 2.945, 9.975], [5.518, 10.246, 5.539], [4.459, 5.073, 25.755], [7.896, 7.795, 16.232], [6.943, 10.322, 23.987], [8.418, 3.322, 25.374], [9.499, 6.696, 21.633], [5.685, 5.067, 22.127], [3.192, 4.966, 21.923], [1.693, 3.319, 23.988], [4.461, 8.571, 25.752], [6.94, 3.323, 23.992], [9.666, 3.33, 23.787], [4.461, 1.572, 25.752], [5.476, 9.598, 17.383], [5.828, 5.073, 24.282], [4.418, 10.324, 23.795], [0.093, 6.442, 19.998], [2.559, 7.161, 20.977], [1.693, 6.818, 23.991], [2.019, 1.567, 25.802], [9.713, 1.574, 25.74], [7.278, 3.431, 16.177], [0.58, 5.069, 24.274], [7.436, 5.279, 18.264], [7.273, 8.573, 25.803], [2.018, 5.066, 25.804], [0.381, 1.635, 22.152], [10.355, 8.571, 21.96], [5.315, 6.358, 19.852], [3.963, 0.117, 18.352], [0.583, 8.568, 24.271], [4.415, 6.824, 23.796], [8.37, 1.705, 21.824], [8.001, 10.174, 20.359], [5.68, 1.569, 22.106], [7.089, 1.522, 20.218], [2.687, 4.11, 16.51], [6.975, 5.113, 20.428], [0.583, 1.568, 24.27], [7.274, 1.571, 25.802], [2.138, 1.218, 18.437], [5.236, 8.581, 22.067], [1.629, 1.746, 20.307], [4.327, 3.301, 21.59], [2.019, 8.57, 25.802], [0.344, 0.125, 20.115], [6.942, 6.822, 23.992], [1.696, 10.319, 23.985], [1.737, 5.173, 20.476], [0.485, 3.41, 20.205], [10.191, 3.757, 17.187], [9.712, 5.074, 25.748], [9.537, 10.479, 21.606], [9.713, 8.57, 25.743], [8.419, 6.82, 25.375], [4.413, 3.327, 23.797], [9.666, 6.823, 23.786], [7.271, 5.072, 25.805], [3.164, 3.318, 25.381], [8.419, 10.32, 25.372], [5.83, 1.571, 24.28], [9.669, 10.322, 23.786], [3.166, 10.318, 25.378], [7.891, 7.025, 20.453], [9.564, 3.358, 21.68], [3.131, 1.546, 21.672], [4.354, 6.731, 21.64], [3.165, 6.818, 25.381], [5.831, 8.572, 24.28], [4.458, 10.43, 21.596], [0.381, 5.099, 22.175], [3.014, 3.466, 19.946], [8.407, 3.492, 17.885], [6.937, 7.946, 18.459], [4.264, 4.622, 18.113], [0.594, 8.181, 17.281], [4.372, 1.81, 17.314], [4.98, 0.111, 12.319], [3.247, 2.854, 12.095], [0.883, 9.978, 15.142], [5.46, 6.293, 12.075], [8.115, 8.923, 14.123], [7.065, 5.714, 15.651], [5.27, 6.507, 16.722], [5.709, 3.411, 20.06], [7.575, 1.637, 18.2], [6.436, 7.143, 13.843], [8.279, 3.419, 19.973], [4.561, 4.736, 13.559], [6.23, 1.352, 16.157], [9.776, 0.278, 12.756], [10.035, 7.788, 12.675], [0.996, 5.683, 16.611], [2.344, 5.809, 18.626], [8.345, 4.992, 21.946], [2.063, 2.064, 16.26], [1.255, 8.478, 19.568], [1.356, 9.299, 12.808], [3.693, 8.963, 13.148], [2.845, 9.573, 16.897], [6.243, 10.131, 14.525], [4.547, 8.343, 15.418], [5.38, 0.454, 19.831]]}, "structure_after_r2SCAN": {"cell_angstrom": [10.5, 10.5, 31.0], "elements": "O Si O O Si Si O O O O O Si O Si O Si O O Si O O O O Si Si O Si O Si O Si O O O Si Si O O Si O O O Si O Si O Si Si Si O O O Si Si O O O Si O O O O O O O Si O O O O O O O O O Hf Hf O O O O O O O O Hf O O O O O O O Hf O O O O O O Hf Hf O O O O Hf O Hf Hf O O O Hf Hf O O O O Hf O O O Hf O Hf O O O Hf Hf Hf O Hf O Hf O Hf Hf Hf Hf O O Hf La La O O La O O La La La O O O O O O La O O La O O La La La O O O La O", "tags": "100000110010011000101101101111001010101110010001001100001110001000001010212211122222122112221212211112211111122111121221112122222222221111221111111111111111111111111111111111", "positions_angstrom": [[8.444, 9.358, 9.606], [5.124, 1.172, 6.217], [5.323, 3.706, 8.555], [8.865, 1.651, 5.92], [7.66, 2.62, 6.439], [10.136, 1.412, 6.89], [8.039, 2.325, 12.27], [1.767, 9.761, 10.517], [8.237, 4.099, 6.186], [4.528, 6.225, 8.561], [7.991, 7.086, 11.034], [8.641, 9.618, 8.047], [7.549, 8.554, 5.195], [4.15, 3.075, 13.256], [4.062, 0.507, 10.173], [0.167, 6.698, 8.581], [8.772, 8.165, 7.345], [3.753, 8.69, 9.022], [2.966, 10.073, 9.496], [9.89, 0.076, 7.768], [0.057, 2.777, 12.655], [5.624, 2.424, 12.795], [0.75, 8.021, 7.785], [9.508, 6.689, 11.452], [1.482, 8.906, 15.905], [2.434, 0.303, 8.081], [7.424, 8.522, 10.541], [6.982, 9.408, 11.762], [2.418, 3.759, 11.022], [3.4, 4.57, 10.038], [5.025, 7.752, 8.605], [9.002, 6.321, 5.376], [6.547, 4.486, 11.374], [10.246, 2.674, 7.918], [9.493, 1.646, 12.138], [6.013, 2.256, 8.752], [2.092, 7.749, 14.921], [3.163, 4.462, 7.158], [0.118, 2.377, 9.448], [1.545, 4.761, 11.917], [6.333, 1.999, 10.316], [3.552, 1.296, 5.837], [1.809, 5.321, 6.855], [3.726, 2.014, 14.373], [9.44, 5.14, 6.405], [1.423, 5.681, 8.408], [2.34, 0.419, 6.471], [0.147, 4.427, 12.759], [8.935, 7.883, 5.736], [7.305, 10.165, 7.322], [2.967, 10.102, 19.794], [0.038, 4.987, 14.215], [4.047, 4.688, 8.55], [1.264, 8.144, 6.236], [5.156, 1.198, 7.855], [0.493, 4.634, 6.135], [6.118, 7.949, 9.753], [6.681, 2.944, 11.64], [9.661, 1.654, 10.425], [9.471, 5.82, 7.882], [0.996, 1.225, 6.065], [10.416, 8.448, 5.332], [9.532, 5.093, 11.744], [2.024, 6.709, 5.989], [6.22, 2.295, 5.727], [6.49, 9.203, 6.274], [7.465, 2.416, 8.043], [5.609, 8.139, 7.13], [10.399, 7.012, 10.112], [2.268, 9.375, 5.948], [1.465, 2.958, 9.93], [5.518, 10.246, 5.539], [4.417, 5.139, 25.303], [7.614, 8.098, 16.151], [6.902, 10.388, 23.535], [8.377, 3.388, 24.922], [9.473, 6.751, 21.181], [5.655, 5.131, 21.671], [3.153, 5.058, 21.484], [1.652, 3.385, 23.536], [4.42, 8.637, 25.299], [6.899, 3.389, 23.539], [9.624, 3.397, 23.335], [4.42, 1.638, 25.3], [5.297, 9.778, 16.956], [5.787, 5.139, 23.83], [4.377, 10.39, 23.342], [0.055, 6.489, 19.539], [2.564, 7.248, 20.481], [1.652, 6.885, 23.538], [1.977, 1.633, 25.35], [9.672, 1.64, 25.288], [7.275, 3.452, 15.798], [0.538, 5.136, 23.821], [7.552, 5.186, 17.874], [7.231, 8.639, 25.35], [1.976, 5.133, 25.351], [0.339, 1.666, 21.699], [10.333, 8.631, 21.501], [5.318, 6.446, 19.417], [3.845, 0.247, 17.988], [0.542, 8.634, 23.819], [4.373, 6.89, 23.344], [8.313, 1.725, 21.419], [7.921, 10.189, 19.947], [5.638, 1.62, 21.64], [6.986, 1.615, 19.865], [2.499, 4.167, 16.037], [6.953, 5.2, 19.923], [0.542, 1.634, 23.818], [7.232, 1.637, 25.349], [1.989, 1.277, 17.976], [5.187, 8.659, 21.592], [1.595, 1.754, 19.918], [4.28, 3.398, 21.164], [1.977, 8.636, 25.35], [0.216, 0.195, 19.643], [6.901, 6.888, 23.54], [1.654, 10.386, 23.533], [1.703, 5.214, 20.048], [0.445, 3.447, 19.772], [10.202, 3.502, 16.743], [9.67, 5.14, 25.295], [9.496, 10.525, 21.174], [9.672, 8.637, 25.29], [8.378, 6.886, 24.923], [4.372, 3.394, 23.344], [9.625, 6.889, 23.334], [7.23, 5.138, 25.353], [3.122, 3.384, 24.928], [8.378, 10.387, 24.92], [5.789, 1.638, 23.828], [9.628, 10.389, 23.334], [3.124, 10.384, 24.926], [7.861, 7.128, 20.042], [9.521, 3.398, 21.226], [3.092, 1.675, 21.326], [4.338, 6.794, 21.18], [3.124, 6.884, 24.928], [5.79, 8.639, 23.828], [4.36, 10.516, 21.206], [0.341, 5.155, 21.724], [2.958, 3.495, 19.545], [8.399, 3.344, 17.478], [6.896, 8.566, 18.44], [4.164, 4.544, 17.622], [0.366, 8.218, 16.839], [4.339, 1.967, 17.122], [4.948, 0.019, 12.182], [3.188, 2.714, 11.94], [1.077, 10.148, 14.945], [5.265, 6.288, 12.064], [8.064, 8.982, 14.034], [7.152, 5.817, 15.572], [5.096, 6.282, 16.236], [5.68, 3.435, 19.633], [7.455, 1.566, 17.799], [6.466, 7.143, 13.692], [8.232, 3.36, 19.555], [4.333, 4.652, 13.378], [6.041, 1.467, 15.744], [9.706, 0.213, 12.746], [9.967, 7.629, 12.66], [0.872, 5.693, 16.342], [2.29, 5.823, 18.196], [8.317, 5.044, 21.43], [1.624, 2.147, 15.903], [1.216, 8.551, 19.128], [1.389, 9.047, 12.718], [3.796, 8.64, 12.798], [2.723, 9.337, 16.898], [6.13, 10.133, 14.267], [4.568, 8.252, 15.246], [5.36, 0.321, 19.428]]}, "run_times": ["melt and quench of 2 cells with the learned potential PET-MAD, 64 runs (174 atoms): 2,395 to 6,739 s each on 4 vCPUs (AMD EPYC, Intel Xeon).", "r²SCAN relaxation, 128 runs (174 atoms): 139 to 1,175 s each on 16 vCPUs (AMD EPYC, Intel Xeon).", "HSE06 single point, 4 runs (174 atoms): 492 to 1,382 s each on 16 vCPUs (AMD EPYC, Intel Xeon)."]}